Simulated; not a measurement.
{"material": "amorphous SiO₂/largely crystalline HfO₂ with an oxide layer of 75% U and 25% B", "family": "dipole layers between amorphous silica and largely crystalline hafnia", "design": {"dopant": "U", "codopant": "B", "share": 25}, "added_cations_1e14_per_cm2": {"B": 1.81, "U": 5.44}, "method": "Learned potentials made this structure. NEP89 quenched the two films, and PET-MAD relaxed them, and then, with every mass set to 25 u, melted the middle of the stack at 5000 K, held it at 3200 K for 4.5 ps, cooled it to 1400 K in 9 ps and then to 100 K, and relaxed it. r²SCAN at 500 eV (PAW, Γ point, dipole correction) then relaxed it for up to 12 steps, towards 0.12 eV/Å. Atoms tagged 0 stayed where the potentials put them, and those tagged 2 moved as one body. The undoped stacks' and crystalline oxides' values were calculated beforehand in the DFT code, with the same PAW files. A threshold shift is the vacuum step of a blank, which is the same stack with a layer of HfO₂, less this stack's.", "check_against_measurements": "This method missed its check: for six elements, differences between mean shifts were 0.32 V off, where 0.25 was allowed and predicting no change gives 0.44. That supports a large change's direction, and not its size. The other quantities are unchecked. No measured shift was compared for B. No measured shift was compared for U.", "limits": "There is no silicon channel, gate metal or fixed charge, and the layer was put at the interface by hand. The potentials have no explicit long-range electrostatics. PET-MAD's energies favour large dipoles more than r²SCAN's do, so it probably exaggerates differences between layers. The slab's free faces can set its gap. The melt's height is fixed by an assumed volume for each oxide, which the added thickness mostly repeats.", "note": "This is one small glass. Its step scatters from glass to glass by 0.6 to 1.2 V, depending on the layer, so only the mean of many is a prediction. A state's shares are as the DFT code divides it among the atoms, and another division would give other shares.", "zero_of_the_shifts": "The blank only adds HfO₂ to HfO₂, which should shift nothing, yet its vacuum step lies 0.26 ± 0.05 V from that of the stack with no layer, for an unknown cause. So the zero of these shifts is unsure by about that much, and those from the blank were mostly more negative than the measured ones.", "threshold_shift_of_all_cells_V": {"mean": -0.336, "standard_error": 0.064, "cells": 117, "mean_from_the_stack_with_no_layer": -0.076}, "r2SCAN": {"vacuum_step_hafnia_less_silica_eV": -0.955, "slab_gap_eV": 1.267, "highest_filled_state_shares": {"O": 0.95, "Si": 0.0, "Hf": 0.05, "U": 0.0, "B": 0.0}, "lowest_empty_state_shares": {"O": 0.1, "Si": 0.0, "Hf": 0.0, "U": 0.89, "B": 0.0}, "threshold_shift_V": -0.689, "largest_force_left_eV_per_angstrom": 0.117, "dopants": {"B": {"effective_coordination_number": 2.97, "oxygen_bond_angstrom": 1.376, "share_of_its_oxygens_on_Si": 0.0, "share_of_its_oxygens_on_Hf": 0.67}, "U": {"effective_coordination_number": 4.14, "oxygen_bond_angstrom": 1.97, "share_of_its_oxygens_on_Si": 0.17, "share_of_its_oxygens_on_Hf": 0.39}}, "Si_O_Si_bridges": 45, "oxygens_on_one_Si": 6, "O_O_bonds": 0}, "structure_from_the_learned_potentials": {"cell_angstrom": [10.5, 10.5, 30.0], "elements": "O Si Si O O Si Si O O Si O O Si O O O O O Si O O O O O O O O O Si O O Si O O O Si Si O O O Si O O O Si O O Si O O Si Si Si O Si O O O O Si O O Si Si Si O Si Si O O O O O O Hf O Hf Hf O O O O Hf Hf O Hf O O O O O O Hf Hf O O Hf Hf O O Hf O O Hf Hf O O O O Hf Hf O O Hf O O Hf O O O O O Hf O O Hf O Hf O Hf O O O O Hf O O O Hf O O O O Hf U O O O U O O O O O O U O O U O B O B O O O O U O O O O U", "tags": "01110100000101101000111101010101000000001111011110100011100101011101100111221122212122111222121122112212222111121121112212121211122222121122112111111111111111111111111111111", "positions_angstrom": [[0.079, 10.281, 7.669], [8.088, 1.158, 10.848], [8.13, 5.375, 10.884], [1.058, 3.663, 9.839], [1.404, 2.57, 7.465], [6.648, 3.308, 9.159], [5.028, 10.358, 7.033], [2.867, 2.865, 5.355], [10.083, 4.404, 7.689], [9.795, 4.608, 6.077], [2.537, 8.238, 8.437], [7.687, 2.357, 9.879], [1.362, 2.436, 5.844], [8.96, 8.819, 11.873], [4.332, 0.49, 10.811], [9.0, 10.304, 5.51], [8.801, 6.732, 10.276], [5.268, 10.115, 8.612], [1.043, 3.939, 8.265], [8.203, 4.44, 5.726], [8.585, 9.122, 9.116], [5.023, 5.995, 11.934], [0.578, 2.768, 12.307], [0.328, 8.688, 10.092], [4.459, 1.349, 6.73], [9.245, 8.488, 14.501], [0.972, 0.906, 5.453], [5.154, 8.34, 10.517], [0.024, 10.211, 6.031], [1.796, 5.04, 12.119], [4.045, 9.175, 6.5], [4.503, 2.103, 11.111], [6.815, 3.069, 7.509], [0.403, 8.743, 5.51], [2.076, 5.134, 7.87], [9.358, 0.05, 8.721], [3.682, 5.298, 8.092], [0.218, 3.483, 5.316], [10.279, 6.094, 5.627], [7.656, 1.917, 5.39], [4.324, 6.939, 10.808], [0.487, 7.358, 12.609], [9.226, 4.257, 11.334], [3.026, 2.787, 11.264], [0.621, 7.326, 6.25], [4.012, 5.805, 9.635], [5.297, 2.251, 12.479], [5.436, 9.959, 10.211], [6.893, 0.025, 10.767], [2.228, 7.192, 6.04], [10.05, 8.688, 13.104], [4.264, 2.882, 6.201], [7.805, 0.562, 6.255], [8.265, 0.832, 7.8], [9.47, 3.132, 12.517], [5.205, 2.856, 9.799], [7.099, 4.8, 9.724], [6.435, 10.212, 6.251], [4.238, 3.925, 7.458], [1.526, 6.618, 11.623], [4.31, 6.599, 7.338], [1.18, 6.4, 10.052], [3.308, 7.849, 7.048], [1.624, 3.535, 11.338], [1.137, 7.716, 9.088], [9.533, 0.734, 10.154], [7.058, 3.302, 5.938], [9.222, 8.302, 10.362], [2.943, 7.41, 11.553], [5.545, 3.432, 5.321], [0.199, 7.421, 7.835], [8.545, 1.81, 12.249], [0.03, 0.144, 15.837], [1.701, 2.716, 15.41], [4.271, 3.799, 23.158], [0.389, 3.801, 24.632], [5.362, 9.036, 20.4], [5.62, 5.511, 20.557], [5.686, 5.554, 22.675], [3.157, 5.548, 22.87], [2.831, 0.297, 24.68], [1.671, 3.629, 20.451], [6.934, 2.048, 24.258], [5.683, 2.178, 20.386], [8.408, 5.549, 22.87], [6.935, 9.047, 24.258], [2.047, 2.372, 17.854], [9.848, 9.359, 18.571], [7.008, 5.74, 15.46], [8.08, 7.297, 24.682], [5.64, 3.802, 24.63], [5.684, 2.051, 22.672], [8.176, 3.933, 15.707], [1.686, 9.046, 24.259], [2.281, 8.816, 14.678], [9.739, 5.384, 18.924], [1.685, 5.547, 24.26], [4.272, 7.299, 23.159], [7.728, 10.499, 17.206], [4.384, 3.777, 20.959], [1.685, 2.048, 24.258], [0.39, 0.301, 24.631], [9.822, 2.27, 18.933], [9.523, 3.798, 23.158], [9.522, 7.3, 23.158], [0.389, 7.303, 24.634], [0.435, 2.052, 22.674], [9.63, 0.367, 21.075], [9.823, 7.249, 21.007], [0.608, 5.772, 17.323], [0.397, 5.445, 20.548], [3.158, 9.048, 22.87], [6.942, 3.815, 20.507], [3.091, 3.995, 19.044], [8.081, 0.297, 24.681], [4.292, 9.473, 18.786], [6.552, 6.252, 17.635], [9.656, 3.847, 21.033], [2.83, 7.295, 24.682], [3.157, 2.05, 22.869], [0.041, 7.581, 16.771], [8.407, 9.049, 22.87], [3.107, 0.55, 18.52], [2.831, 3.798, 24.683], [4.586, 7.257, 21.035], [9.521, 0.299, 23.157], [7.098, 1.827, 18.75], [8.512, 3.686, 19.182], [3.91, 4.052, 14.055], [4.27, 0.299, 23.157], [5.639, 0.303, 24.631], [0.436, 5.553, 22.675], [8.408, 2.05, 22.868], [5.639, 7.302, 24.633], [9.157, 9.075, 20.342], [0.436, 9.052, 22.674], [0.874, 5.721, 14.924], [7.251, 9.299, 20.112], [6.936, 5.547, 24.259], [5.686, 9.052, 22.675], [4.812, 0.389, 21.01], [1.792, 0.585, 19.932], [8.081, 3.797, 24.682], [0.452, 1.908, 20.485], [5.919, 5.451, 13.697], [3.155, 0.817, 13.84], [4.603, 2.098, 15.808], [7.472, 2.122, 16.339], [9.186, 9.035, 16.633], [5.127, 7.484, 17.058], [0.45, 10.031, 13.186], [9.9, 4.381, 16.588], [4.89, 9.672, 15.314], [6.548, 3.617, 14.265], [2.594, 10.372, 16.713], [3.692, 8.328, 15.999], [7.932, 7.644, 17.227], [4.285, 6.473, 14.519], [1.62, 0.396, 14.774], [4.276, 2.198, 18.957], [1.956, 3.046, 16.688], [2.527, 6.846, 16.532], [7.432, 1.314, 17.477], [7.47, 5.725, 12.342], [2.333, 4.398, 16.907], [4.746, 5.172, 18.748], [7.419, 4.433, 17.647], [2.477, 5.005, 14.617], [9.24, 3.629, 14.004], [6.801, 0.322, 13.732], [1.786, 5.742, 19.086], [6.89, 6.593, 19.553], [5.627, 1.358, 14.542]]}, "structure_after_r2SCAN": {"cell_angstrom": [10.5, 10.5, 30.0], "elements": "O Si Si O O Si Si O O Si O O Si O O O O O Si O O O O O O O O O Si O O Si O O O Si Si O O O Si O O O Si O O Si O O Si Si Si O Si O O O O Si O O Si Si Si O Si Si O O O O O O Hf O Hf Hf O O O O Hf Hf O Hf O O O O O O Hf Hf O O Hf Hf O O Hf O O Hf Hf O O O O Hf Hf O O Hf O O Hf O O O O O Hf O O Hf O Hf O Hf O O O O Hf O O O Hf O O O O Hf U O O O U O O O O O O U O O U O B O B O O O O U O O O O U", "tags": "01110100000101101000111101010101000000001111011110100011100101011101100111221122212122111222121122112212222111121121112212121211122222121122112111111111111111111111111111111", "positions_angstrom": [[0.079, 10.281, 7.669], [8.103, 1.144, 10.846], [8.218, 5.324, 10.795], [1.127, 3.64, 9.826], [1.404, 2.57, 7.465], [6.663, 3.293, 9.141], [5.028, 10.358, 7.033], [2.867, 2.865, 5.355], [10.083, 4.404, 7.689], [9.795, 4.608, 6.077], [2.537, 8.238, 8.437], [7.683, 2.336, 9.881], [1.362, 2.436, 5.844], [9.012, 8.77, 11.85], [4.405, 0.487, 10.845], [9.0, 10.304, 5.51], [8.849, 6.708, 10.228], [5.268, 10.115, 8.612], [1.043, 3.939, 8.265], [8.203, 4.44, 5.726], [8.604, 9.11, 9.1], [5.136, 5.948, 11.866], [0.637, 2.681, 12.234], [0.353, 8.678, 10.083], [4.459, 1.349, 6.73], [9.374, 8.44, 14.432], [0.972, 0.906, 5.453], [5.183, 8.326, 10.505], [0.024, 10.211, 6.031], [1.866, 4.986, 12.096], [4.045, 9.175, 6.5], [4.576, 2.106, 11.091], [6.815, 3.069, 7.509], [0.403, 8.743, 5.51], [2.076, 5.134, 7.87], [9.358, 0.05, 8.721], [3.682, 5.298, 8.092], [0.218, 3.483, 5.316], [10.279, 6.094, 5.627], [7.656, 1.917, 5.39], [4.381, 6.914, 10.792], [0.548, 7.279, 12.575], [9.327, 4.205, 11.199], [3.098, 2.759, 11.28], [0.621, 7.326, 6.25], [4.03, 5.788, 9.63], [5.444, 2.351, 12.404], [5.472, 9.943, 10.203], [6.94, -0.015, 10.743], [2.228, 7.192, 6.04], [10.151, 8.626, 13.024], [4.264, 2.882, 6.201], [7.805, 0.562, 6.255], [8.265, 0.832, 7.8], [9.554, 3.116, 12.419], [5.211, 2.851, 9.75], [7.143, 4.783, 9.673], [6.435, 10.212, 6.251], [4.238, 3.925, 7.458], [1.593, 6.556, 11.592], [4.31, 6.599, 7.338], [1.228, 6.386, 10.03], [3.308, 7.849, 7.048], [1.693, 3.486, 11.318], [1.148, 7.706, 9.079], [9.548, 0.728, 10.15], [7.058, 3.302, 5.938], [9.252, 8.281, 10.329], [3.012, 7.34, 11.579], [5.545, 3.432, 5.321], [0.199, 7.421, 7.835], [8.588, 1.81, 12.234], [0.215, 0.05, 15.717], [1.855, 2.619, 15.266], [4.556, 3.762, 22.974], [0.674, 3.765, 24.448], [5.593, 9.004, 20.225], [5.878, 5.465, 20.386], [5.971, 5.517, 22.491], [3.442, 5.512, 22.686], [3.116, 0.26, 24.496], [1.922, 3.588, 20.249], [7.219, 2.011, 24.074], [5.931, 2.14, 20.215], [8.693, 5.512, 22.686], [7.22, 9.01, 24.074], [2.282, 2.276, 17.691], [10.032, 9.281, 18.418], [7.1, 5.629, 15.272], [8.365, 7.26, 24.498], [5.925, 3.765, 24.446], [5.968, 2.015, 22.488], [8.366, 3.846, 15.622], [1.971, 9.009, 24.075], [2.591, 8.772, 14.508], [9.951, 5.373, 18.787], [1.97, 5.511, 24.076], [4.557, 7.262, 22.975], [7.834, 10.38, 17.087], [4.637, 3.756, 20.764], [1.97, 2.011, 24.074], [0.674, 0.264, 24.447], [10.05, 2.208, 18.769], [9.807, 3.762, 22.974], [9.806, 7.263, 22.974], [0.674, 7.266, 24.45], [0.72, 2.015, 22.49], [9.895, 0.328, 20.891], [10.084, 7.208, 20.83], [0.768, 5.686, 17.189], [0.655, 5.419, 20.382], [3.443, 9.011, 22.686], [7.193, 3.773, 20.32], [3.334, 3.935, 18.864], [8.366, 0.26, 24.496], [4.54, 9.427, 18.58], [6.689, 6.147, 17.466], [9.924, 3.805, 20.846], [3.115, 7.258, 24.498], [3.442, 2.013, 22.685], [0.201, 7.495, 16.661], [8.692, 9.012, 22.686], [3.359, 0.515, 18.359], [3.116, 3.761, 24.499], [4.848, 7.214, 20.842], [9.806, 0.262, 22.973], [7.32, 1.738, 18.61], [8.781, 3.656, 19.014], [4.074, 4.018, 14.091], [4.555, 0.262, 22.973], [5.924, 0.266, 24.447], [0.721, 5.516, 22.491], [8.692, 2.013, 22.684], [5.924, 7.265, 24.449], [9.386, 9.03, 20.232], [0.72, 9.015, 22.49], [0.92, 5.556, 14.805], [7.486, 9.225, 19.959], [7.221, 5.511, 24.075], [5.971, 9.015, 22.491], [5.048, 0.355, 20.817], [2.064, 0.537, 19.78], [8.366, 3.761, 24.498], [0.706, 1.862, 20.307], [6.006, 5.166, 13.558], [3.321, 0.784, 13.723], [4.818, 1.944, 15.786], [7.729, 2.007, 16.208], [9.34, 8.965, 16.516], [5.24, 7.418, 16.912], [0.61, 9.929, 13.103], [10.066, 4.213, 16.554], [5.178, 9.638, 15.218], [6.708, 3.444, 14.232], [2.788, 10.278, 16.545], [3.897, 8.298, 15.865], [8.043, 7.567, 16.98], [4.437, 6.423, 14.373], [1.785, 0.358, 14.643], [4.525, 2.161, 18.783], [2.14, 2.952, 16.532], [2.667, 6.652, 16.207], [7.632, 1.214, 17.354], [7.567, 5.591, 12.277], [2.496, 4.304, 16.759], [4.984, 5.143, 18.549], [7.589, 4.363, 17.497], [2.647, 5.111, 14.576], [9.355, 3.693, 13.877], [6.885, 0.218, 13.525], [2.013, 5.714, 18.892], [7.142, 6.514, 19.339], [5.773, 1.207, 14.464]]}, "run_times": ["melt and quench of 2 cells with the learned potential PET-MAD, 64 runs (173 atoms): 2,401 to 6,276 s each on 4 vCPUs (AMD EPYC, Intel Xeon).", "r²SCAN relaxation, 126 runs (173 atoms): 574 to 7,458 s each on 16 vCPUs (AMD EPYC, Intel Xeon).", "HSE06 single point, 4 runs (173 atoms): 693 to 2,666 s each on 16 vCPUs (AMD EPYC, Intel Xeon)."]}